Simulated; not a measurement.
{"formula": "K3UGe2O8", "space_group": "P-3m1", "property": "band gap", "method": {"name": "HSE06, without phonons or spin–orbit coupling", "program": "dft", "known_error": "We have no test on such magnets, and in our tests on four magnetic dioxides of actinides HSE06 missed the measured gap by 0.3 eV on average."}, "notes": ["Whether the gap is direct is judged in the zone of the magnetic cell, which is twice as large as the crystal's primitive cell and folds its bands.", "Spin–orbit coupling, which is left out, splits a partly filled f shell, and may change this gap markedly.", "The remaining notes are on the crystal's structure and ground state.", "The ground state's moments on uranium are the spins alone, without the orbital moments that spin–orbit coupling brings. The real moments on uranium, and their order, may be quite different, or they may vanish.", "r²SCAN+U can choose the wrong magnetic order, or give one to a crystal that really has none."], "caution": "The crystal's structure or ground state is in some doubt; see the notes after the results.", "structure": {"cell": {"a": 5.838, "c": 7.615}, "sites": [["K", "1a", 0, 0, 0], ["K", "2d", "1/3", "2/3", 0.3063], ["U", "1b", 0, 0, 0.5], ["Ge", "2d", "1/3", "2/3", 0.7638], ["O", "2d", "1/3", "2/3", 0.9835], ["O", "6i", 0.1729, 0.8271, 0.6631]], "relaxed_in": "r²SCAN+U (U = 1 eV on uranium)", "starting_structure": "a calculated one from the Alexandria database"}, "values": {"band_gap_eV": 3.84, "gap_type": "indirect, but nearly direct", "least_direct_gap_eV": 3.85, "band_gap_with_spin_orbit_eV": null, "sizes_of_the_largest_moments_within_atomic_spheres_μB": {"U": 0.88}}, "ground_state": {"method": "r²SCAN+U", "program": "dft", "energy_above_hull_meV_per_atom": 51, "band_gap_eV": 2.57, "band_gap_with_spin_orbit_eV": 2.36, "magnetic_order": "antiferromagnetic", "kind_of_order_is_decided_in_this_method": false}, "notes_on_the_results": {"notes": ["HSE06 with spin–orbit coupling isn't set up here for magnets. The change that the coupling makes in r²SCAN+U would leave a gap of 3.62 eV, but what it does to this partly filled shell there needn't hold in HSE06.", "The remaining notes are on the crystal's structure and ground state.", "The magnetic order is undecided, since the lowest states are too close to rank with confidence.", "The gap depends on the order: in r²SCAN+U and on the same k-points, another state, with a net moment of 1.0 μB per formula unit, has a gap that is 0.09 eV narrower."]}, "run_times": {"this_property": ["HSE06 single point with band energies, 2 runs (28 atoms, 18 k-points, bands at 8 k-points, spin-polarised): 6.9 to 12 min each on 16 vCPUs (Intel Xeon).", "PBEsol+U single point, 2 runs (28 atoms, 8 k-points, spin-polarised): 31 to 42 s each on 4 vCPUs (Intel Xeon).", "PBEsol+U search for the lowest filling of the orbitals (28 atoms, 8 k-points, spin-polarised, light settings): 24 s on 4 vCPUs (Intel Xeon).", "Together these used 5.2 vCPU-hours."]}}